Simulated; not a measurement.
{"formula": "BaV6O11", "space_group": "Cmcm", "property": "a calculation that gave no result", "of": {"calculation": "a core-hole calculation", "settings": {"element": "Ba", "functional": "hse06"}}, "method": {"name": "a core-hole calculation in HSE06, for the crystal as relaxed in r²SCAN+U (U = 1 eV on V)", "program": "dft"}, "notes": ["The remaining notes are on the crystal's structure and ground state.", "In our tests on oxides, the gap in r²SCAN with a U missed measured ones by 0.5 eV on average, and was about as often too wide as too narrow.", "r²SCAN+U can choose the wrong magnetic order, or give one to a crystal that really has none.", "With a U, an order of the d orbitals can distort a crystal far more than it really does."], "structure": {"cell": {"a": 5.801, "b": 10.159, "c": 13.315}, "sites": [["Ba", "4c", 0, 0.1692, 0.25], ["V", "4a", 0, 0, 0], ["V", "4c", 0, 0.834, 0.25], ["V", "8d", 0.25, 0.25, 0], ["V", "8f", 0, 0.4965, 0.6469], ["O", "4c", 0, 0.6529, 0.25], ["O", "8f", 0, 0.1716, 0.5847], ["O", "8f", 0, 0.3262, 0.0765], ["O", "8g", 0.2212, 0.4279, 0.25], ["O", "16h", 0.2429, 0.0885, 0.0783]], "relaxed_in": "r²SCAN+U (U = 1 eV on V)", "starting_structure": "a calculated one from the Materials Project"}, "ground_state": {"method": "r²SCAN+U", "program": "dft", "energy_above_hull_meV_per_atom": 10, "magnetic_order": "ferromagnetic"}, "notes_on_the_results": {"notes": ["The electrons did not reach self-consistency.", "The remaining notes are on the crystal's structure and ground state.", "The crystal's relaxation began in space group P6_3/mmc with 36 atoms in the primitive cell, and didn't keep that symmetry."]}, "run_times": {"this_calculation": ["HSE06 single point (36 atoms, 24 k-points, spin-polarised): 18 min on 16 vCPUs (AMD EPYC).", "PBEsol+U DFPT permittivity and Born charges with their ground state (36 atoms, 108 k-points, further k-points of its own for the field's response, spin-polarised): 16 min on 16 vCPUs (AMD EPYC).", "pydefect, image-charge correction: 2 s on 4 vCPUs (AMD EPYC).", "HSE06 ΔSCF core-level binding energy from a ground state and a core-hole run, with its SCF unconverged (108 atoms, 8 k-points, spin-polarised): 2.9 h on 32 vCPUs (Intel Xeon).", "Together these used 101 vCPU-hours."]}}